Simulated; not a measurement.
{"formula": "SrCuRuO5", "space_group": "C2/c", "property": "band gap", "method": {"name": "HSE06, without phonons or spin–orbit coupling", "program": "dft", "known_error": "In our tests on 44 magnetic insulators of 3d metals, HSE06 missed the measured gap, mostly an edge of absorption, by 0.7 eV on average, and was usually too wide."}, "notes": ["The least direct gap is taken within one spin.", "HSE06's band edges were sought on its k-mesh, at points where the ground state's bands lie at or near their edges, and where its own levels pointed to a narrower gap. So a place that symmetry doesn't fix is usually taken from those bands, and is only rough.", "Coordinates of k are in the reciprocal axes of the conventional cell.", "The remaining notes are on the crystal's structure and ground state.", "r²SCAN binds monovalent Cu in oxides too weakly against divalent Cu and the metal, by about 0.1 eV for each Cu atom in our test against measurement. So it makes Cu₂O unstable against CuO and Cu, though the real one is stable.", "Without a U, r²SCAN can turn an insulating oxide or halide with moments into a metal.", "r²SCAN can give a metal moments that are too large, or that the real one lacks, and can choose the wrong order."], "caution": "Some of these results are doubtful; see the notes after them.", "values": {"band_gap_eV": 0.42, "gap_type": "indirect", "valence_top_at": "zone-boundary point k = (0.5, 0.5, 0)", "conduction_bottom_at": "Γ", "least_direct_gap_eV": 0.69, "least_direct_gap_at": "near k = (0.13, 0, 0.07)"}, "structure": {"cell": {"a": 6.31, "b": 9.368, "c": 7.227, "beta": 109.31}, "sites": [["Sr", "4e", 0, 0.334, 0.25], ["Cu", "4e", 0, 0.6828, 0.25], ["Ru", "4a", 0, 0, 0], ["O", "4e", 0, 0.0666, 0.25], ["O", "8f", 0.0834, 0.1913, 0.5894], ["O", "8f", 0.1918, 0.4493, 0.9357]], "relaxed_in": "r²SCAN", "starting_structure": "a calculated one from the Alexandria database"}, "ground_state": {"method": "r²SCAN", "program": "dft", "energy_above_hull_meV_per_atom": 100, "band_gap_eV": 0.0, "magnetic_order": "ferrimagnetic"}, "notes_on_the_results": {"notes": ["Both edges belong to the majority spin.", "HSE06 can hold up moments and open a false gap in a compound of a 4d or 5d metal that is really a metal, as many ruthenates and molybdates are.", "The remaining notes are on the crystal's structure and ground state.", "The ground state leaves out spin–orbit coupling, which is strong on Ru, and can change or remove the moments, and with them the order and any gap."]}, "run_times": {"this_property": ["HSE06 single point with band energies, 5 runs (16 atoms, 84 k-points, spin-polarised): from 1.7 min (bands at 10 k-points) to 2.1 min (bands at 14 k-points) on 16 vCPUs (AMD EPYC), summing to 9.9 min.", "PBEsol+U single point, 4 runs (16 atoms, 18 k-points, spin-polarised): 9 to 11 s each on 4 vCPUs (AMD EPYC), summing to 39 s.", "PBEsol+U search for the lowest filling of the orbitals (16 atoms, 18 k-points, spin-polarised, light settings): 49 s on 4 vCPUs (AMD EPYC).", "Together these used 2.7 vCPU-hours."]}}